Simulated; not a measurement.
{"material": "amorphous SiO₂/largely crystalline HfO₂ with an oxide layer of 75% Ge and 25% Ba", "family": "dipole layers between amorphous silica and largely crystalline hafnia", "design": {"dopant": "Ba", "codopant": "Ge", "share": 75}, "added_cations_1e14_per_cm2": {"Ba": 1.81, "Ge": 5.44}, "method": "Learned potentials made this structure. NEP89 quenched the two films, and PET-MAD relaxed them, and then, with every mass set to 25 u, melted the middle of the stack at 5000 K, held it at 3200 K for 4.5 ps, cooled it to 1400 K in 9 ps and then to 100 K, and relaxed it. r²SCAN at 500 eV (PAW, Γ point, dipole correction) then relaxed it for up to 12 steps, towards 0.12 eV/Å. Atoms tagged 0 stayed where the potentials put them, and those tagged 2 moved as one body. The undoped stacks' and crystalline oxides' values were calculated beforehand in the DFT code, with the same PAW files. A threshold shift is the vacuum step of a blank, which is the same stack with a layer of HfO₂, less this stack's.", "check_against_measurements": "This method missed its check: for six elements, differences between mean shifts were 0.32 V off, where 0.25 was allowed and predicting no change gives 0.44. That supports a large change's direction, and not its size. The other quantities are unchecked. No measured shift was compared for Ba. No measured shift was compared for Ge.", "limits": "There is no silicon channel, gate metal or fixed charge, and the layer was put at the interface by hand. The potentials have no explicit long-range electrostatics. PET-MAD's energies favour large dipoles more than r²SCAN's do, so it probably exaggerates differences between layers. The slab's free faces can set its gap. The melt's height is fixed by an assumed volume for each oxide, which the added thickness mostly repeats.", "note": "This is one small glass. Its step scatters from glass to glass by 0.6 to 1.2 V, depending on the layer, so only the mean of many is a prediction. A state's shares are as the DFT code divides it among the atoms, and another division would give other shares.", "zero_of_the_shifts": "The blank only adds HfO₂ to HfO₂, which should shift nothing, yet its vacuum step lies 0.26 ± 0.05 V from that of the stack with no layer, for an unknown cause. So the zero of these shifts is unsure by about that much, and those from the blank were mostly more negative than the measured ones.", "threshold_shift_of_all_cells_V": {"mean": -0.513, "standard_error": 0.077, "cells": 126, "mean_from_the_stack_with_no_layer": -0.243}, "r2SCAN": {"vacuum_step_hafnia_less_silica_eV": -1.721, "slab_gap_eV": 3.877, "highest_filled_state_shares": {"Si": 0.03, "O": 0.94, "Hf": 0.02, "Ge": 0.0, "Ba": 0.0}, "lowest_empty_state_shares": {"Si": 0.01, "O": 0.52, "Hf": 0.3, "Ge": 0.16, "Ba": 0.01}, "threshold_shift_V": 0.454, "largest_force_left_eV_per_angstrom": 0.103, "dopants": {"Ba": {"effective_coordination_number": 4.88, "oxygen_bond_angstrom": 2.686, "share_of_its_oxygens_on_Si": 0.36, "share_of_its_oxygens_on_Hf": 0.73}, "Ge": {"effective_coordination_number": 4.03, "oxygen_bond_angstrom": 1.759, "share_of_its_oxygens_on_Si": 0.13, "share_of_its_oxygens_on_Hf": 0.87}}, "Si_O_Si_bridges": 45, "oxygens_on_one_Si": 7, "O_O_bonds": 0}, "structure_from_the_learned_potentials": {"cell_angstrom": [10.5, 10.5, 29.0], "elements": "Si O Si O O O O O O Si O O Si O O O Si O O O Si O O O Si O O O O O Si O Si Si Si Si Si Si O O O O O Si Si O O O Si O O Si O Si Si O O Si O Si O O O O Si O O O O O Si O O O O Hf O O O O Hf O O Hf O Hf Hf O O O O O Hf O Hf O Hf O Hf Hf Hf O Hf O Hf O Hf O Hf O O Hf O O Hf O Hf O O O O O O Hf Hf Hf Hf O O O O Hf O O O O O O O O O Hf O O O Ge O Ba Ge O Ge Ge O Ge O O O O O Ba O O O O Ge O", "tags": "1101011001111011100000001111101011110001110010010010100110011011100100011222211212221212111121121112121222112221121122111211122112222222111122121111111111111111111111", "positions_angstrom": [[10.056, 6.76, 13.368], [0.713, 7.7, 14.068], [9.562, 9.841, 6.485], [0.178, 9.42, 11.583], [8.583, 8.67, 5.877], [0.02, 6.752, 11.82], [1.84, 1.621, 11.863], [3.155, 3.699, 8.04], [9.185, 4.072, 5.78], [3.455, 5.343, 11.465], [2.038, 10.378, 10.192], [0.984, 6.88, 16.612], [7.548, 7.715, 9.711], [2.905, 9.26, 7.773], [3.801, 8.418, 10.116], [5.967, 3.608, 9.864], [2.475, 9.056, 9.374], [1.441, 1.63, 7.476], [7.373, 2.01, 5.96], [2.531, 6.176, 7.49], [7.741, 3.559, 6.411], [5.068, 5.57, 7.77], [2.299, 7.861, 5.549], [6.284, 1.317, 8.231], [1.547, 10.373, 11.895], [1.262, 3.066, 9.753], [9.145, 7.751, 9.953], [5.015, 4.891, 11.812], [7.548, 9.873, 12.891], [8.574, 0.166, 7.502], [6.322, 9.667, 11.79], [7.752, 3.458, 8.067], [3.807, 8.289, 11.742], [6.974, 2.535, 9.144], [6.392, 4.849, 10.869], [8.534, 2.888, 11.685], [7.122, 0.737, 6.975], [2.515, 6.272, 5.872], [0.587, 4.054, 7.496], [2.858, 9.427, 12.379], [5.585, 0.554, 11.602], [3.41, 5.539, 9.88], [2.121, 0.061, 5.572], [1.067, 1.28, 5.907], [7.792, 0.65, 13.835], [4.037, 5.784, 5.396], [10.129, 0.573, 5.572], [1.262, 7.956, 9.676], [3.575, 5.255, 8.324], [0.416, 9.106, 6.997], [7.665, 4.285, 11.736], [7.108, 8.424, 6.576], [10.001, 5.419, 14.302], [5.492, 5.781, 6.209], [1.964, 9.177, 6.447], [6.945, 8.99, 10.469], [5.298, 8.485, 12.35], [1.657, 3.068, 8.212], [7.347, 8.009, 8.135], [1.23, 3.016, 11.344], [6.831, 6.283, 10.213], [6.373, 9.893, 6.416], [3.237, 6.789, 12.163], [2.352, 4.171, 11.896], [0.03, 8.022, 10.744], [0.985, 2.749, 5.198], [1.237, 5.369, 5.324], [8.066, 2.125, 10.308], [6.233, 7.219, 5.943], [6.572, 4.59, 5.883], [0.334, 4.105, 5.895], [8.495, 7.341, 13.408], [7.751, 9.397, 16.732], [2.445, 8.277, 21.982], [0.682, 3.343, 23.797], [4.194, 7.163, 22.268], [5.94, 5.756, 21.783], [9.186, 1.157, 17.669], [4.271, 1.683, 20.096], [7.698, 0.536, 23.734], [5.925, 0.406, 19.609], [4.19, 3.347, 23.795], [0.689, 0.534, 23.74], [4.188, 1.912, 22.27], [4.104, 4.433, 20.193], [0.694, 7.16, 22.275], [0.451, 2.66, 17.905], [7.686, 3.346, 23.793], [9.374, 3.906, 17.326], [7.839, 4.272, 19.816], [0.244, 9.475, 16.508], [6.342, 6.281, 17.923], [9.437, 4.496, 23.37], [0.898, 6.94, 20.022], [6.146, 5.263, 19.706], [2.433, 0.5, 21.785], [9.181, 0.432, 19.667], [3.806, 0.608, 15.309], [9.444, 5.321, 19.782], [2.436, 4.495, 23.37], [1.834, 0.065, 15.352], [5.938, 3.028, 21.975], [9.996, 5.504, 16.302], [4.187, 5.787, 23.736], [0.684, 1.91, 22.268], [4.201, 8.595, 23.797], [7.817, 7.893, 18.241], [4.57, 9.568, 20.037], [5.939, 4.497, 23.364], [7.694, 8.596, 23.795], [5.945, 8.28, 21.973], [5.052, 6.406, 16.257], [0.73, 4.382, 19.367], [9.437, 5.756, 21.789], [2.415, 5.508, 19.719], [5.743, 3.552, 18.525], [9.447, 9.748, 23.366], [9.448, 8.278, 21.982], [1.152, 1.518, 16.512], [0.274, 1.665, 19.717], [7.32, 9.504, 19.378], [0.699, 8.592, 23.802], [9.531, 6.572, 18.214], [5.332, 10.052, 16.028], [0.654, 8.094, 18.23], [7.69, 1.912, 22.264], [5.947, 9.745, 23.365], [7.71, 6.84, 20.087], [4.093, 6.955, 20.012], [5.942, 0.503, 21.783], [7.685, 5.788, 23.742], [7.694, 7.163, 22.269], [4.191, 0.536, 23.738], [2.435, 3.024, 21.985], [9.443, 0.502, 21.778], [2.431, 5.752, 21.787], [2.779, 3.185, 18.05], [6.458, 0.817, 14.791], [5.607, 0.688, 17.61], [4.904, 8.345, 17.429], [0.688, 5.785, 23.747], [2.446, 9.745, 23.37], [7.611, 1.551, 20.142], [9.436, 3.03, 21.977], [9.639, 9.089, 18.929], [4.189, 3.047, 19.083], [5.966, 8.07, 15.181], [4.327, 1.982, 12.995], [2.907, 4.524, 16.658], [6.475, 5.614, 15.026], [3.999, 8.399, 18.965], [9.205, 10.338, 16.46], [1.218, 4.242, 16.39], [1.984, 7.37, 15.2], [3.175, 6.093, 15.218], [9.047, 0.562, 14.872], [8.053, 2.033, 12.996], [10.148, 3.18, 11.77], [1.178, 0.169, 13.574], [6.986, 2.984, 16.448], [4.544, 4.276, 16.124], [2.391, 8.847, 18.519], [2.863, 8.787, 15.56], [3.227, 5.854, 17.847], [7.418, 7.091, 14.76], [8.476, 6.96, 16.162]]}, "structure_after_r2SCAN": {"cell_angstrom": [10.5, 10.5, 29.0], "elements": "Si O Si O O O O O O Si O O Si O O O Si O O O Si O O O Si O O O O O Si O Si Si Si Si Si Si O O O O O Si Si O O O Si O O Si O Si Si O O Si O Si O O O O Si O O O O O Si O O O O Hf O O O O Hf O O Hf O Hf Hf O O O O O Hf O Hf O Hf O Hf Hf Hf O Hf O Hf O Hf O Hf O O Hf O O Hf O Hf O O O O O O Hf Hf Hf Hf O O O O Hf O O O O O O O O O Hf O O O Ge O Ba Ge O Ge Ge O Ge O O O O O Ba O O O O Ge O", "tags": "1101011001111011100000001111101011110001110010010010100110011011100100011222211212221212111121121112121222112221121122111211122112222222111122121111111111111111111111", "positions_angstrom": [[10.066, 6.633, 13.189], [0.719, 7.58, 13.877], [9.562, 9.841, 6.485], [0.232, 9.314, 11.542], [8.583, 8.67, 5.877], [0.062, 6.615, 11.653], [1.838, 1.597, 11.836], [3.155, 3.699, 8.04], [9.185, 4.072, 5.78], [3.483, 5.343, 11.462], [2.041, 10.349, 10.168], [1.034, 6.796, 16.412], [7.576, 7.691, 9.687], [2.905, 9.26, 7.773], [3.827, 8.412, 10.099], [5.978, 3.594, 9.868], [2.497, 9.033, 9.354], [1.441, 1.63, 7.476], [7.373, 2.01, 5.96], [2.531, 6.176, 7.49], [7.741, 3.559, 6.411], [5.068, 5.57, 7.77], [2.299, 7.861, 5.549], [6.284, 1.317, 8.231], [1.562, 10.33, 11.856], [1.287, 3.059, 9.751], [9.173, 7.725, 9.888], [5.045, 4.899, 11.797], [7.639, 9.842, 12.812], [8.574, 0.166, 7.502], [6.381, 9.655, 11.744], [7.752, 3.458, 8.067], [3.853, 8.292, 11.723], [6.982, 2.526, 9.136], [6.415, 4.846, 10.85], [8.576, 2.912, 11.63], [7.122, 0.737, 6.975], [2.515, 6.272, 5.872], [0.587, 4.054, 7.496], [2.918, 9.443, 12.348], [5.671, 0.553, 11.575], [3.421, 5.543, 9.88], [2.121, 0.061, 5.572], [1.067, 1.28, 5.907], [7.855, 0.648, 13.718], [4.037, 5.784, 5.396], [10.129, 0.573, 5.572], [1.302, 7.914, 9.594], [3.575, 5.255, 8.324], [0.416, 9.106, 6.997], [7.7, 4.298, 11.704], [7.108, 8.424, 6.576], [10.001, 5.309, 14.137], [5.492, 5.781, 6.209], [1.964, 9.177, 6.447], [6.984, 8.97, 10.432], [5.346, 8.49, 12.319], [1.657, 3.068, 8.212], [7.347, 8.009, 8.135], [1.26, 3.009, 11.339], [6.851, 6.272, 10.19], [6.373, 9.893, 6.416], [3.276, 6.796, 12.159], [2.391, 4.16, 11.897], [0.073, 7.947, 10.658], [0.985, 2.749, 5.198], [1.237, 5.369, 5.324], [8.109, 2.133, 10.268], [6.233, 7.219, 5.943], [6.572, 4.59, 5.883], [0.334, 4.105, 5.895], [8.522, 7.243, 13.209], [7.816, 9.387, 16.562], [2.554, 8.264, 21.783], [0.791, 3.33, 23.598], [4.303, 7.15, 22.069], [6.048, 5.743, 21.584], [9.31, 1.109, 17.51], [4.4, 1.685, 19.904], [7.807, 0.523, 23.535], [6.037, 0.388, 19.424], [4.299, 3.334, 23.596], [0.797, 0.521, 23.54], [4.296, 1.899, 22.071], [4.221, 4.416, 20.001], [0.803, 7.147, 22.076], [0.551, 2.603, 17.754], [7.795, 3.333, 23.594], [9.442, 3.863, 17.212], [7.925, 4.263, 19.713], [0.292, 9.388, 16.328], [6.405, 6.288, 17.744], [9.545, 4.483, 23.171], [0.985, 6.889, 19.823], [6.246, 5.25, 19.525], [2.541, 0.486, 21.586], [9.28, 0.379, 19.487], [3.894, 0.487, 15.184], [9.546, 5.277, 19.594], [2.545, 4.482, 23.171], [1.924, -0.052, 15.254], [6.047, 3.014, 21.776], [10.044, 5.433, 16.137], [4.295, 5.774, 23.537], [0.793, 1.896, 22.069], [4.309, 8.582, 23.598], [7.917, 7.858, 18.056], [4.677, 9.551, 19.847], [6.048, 4.484, 23.165], [7.802, 8.583, 23.596], [6.053, 8.266, 21.774], [5.093, 6.392, 16.099], [0.819, 4.323, 19.225], [9.546, 5.743, 21.59], [2.511, 5.449, 19.532], [5.872, 3.545, 18.34], [9.556, 9.735, 23.167], [9.556, 8.264, 21.782], [1.312, 1.413, 16.434], [0.377, 1.627, 19.565], [7.429, 9.49, 19.187], [0.808, 8.579, 23.603], [9.617, 6.519, 18.016], [5.466, 10.014, 15.894], [0.741, 8.034, 18.023], [7.798, 1.899, 22.065], [6.056, 9.732, 23.166], [7.81, 6.828, 19.893], [4.153, 6.949, 19.82], [6.05, 0.49, 21.584], [7.794, 5.775, 23.543], [7.803, 7.15, 22.07], [4.299, 0.523, 23.539], [2.544, 3.011, 21.786], [9.551, 0.489, 21.579], [2.539, 5.738, 21.588], [2.863, 3.211, 17.904], [6.515, 0.815, 14.647], [5.726, 0.703, 17.438], [4.931, 8.344, 17.242], [0.797, 5.772, 23.548], [2.554, 9.732, 23.171], [7.73, 1.522, 19.951], [9.545, 3.017, 21.778], [9.731, 9.029, 18.732], [4.311, 3.036, 18.875], [6.048, 8.032, 15.034], [4.329, 1.957, 12.926], [2.959, 4.518, 16.464], [6.504, 5.574, 14.864], [4.044, 8.4, 18.789], [9.284, 10.302, 16.294], [1.272, 4.162, 16.22], [2.011, 7.239, 14.969], [3.195, 5.944, 15.025], [9.111, 0.589, 14.75], [8.097, 2.043, 12.922], [10.18, 3.207, 11.745], [1.169, 0.108, 13.523], [7.056, 2.978, 16.228], [4.623, 4.242, 16.009], [2.44, 8.869, 18.339], [2.896, 8.633, 15.366], [3.272, 5.863, 17.651], [7.466, 7.032, 14.584], [8.541, 6.925, 15.972]]}, "run_times": ["melt and quench of 2 cells with the learned potential PET-MAD, 64 runs (166 atoms): 2,185 to 6,612 s each on 4 vCPUs (AMD EPYC, Intel Xeon).", "r²SCAN relaxation, 128 runs (166 atoms): 106 to 1,053 s each on 16 vCPUs (AMD EPYC, Intel Xeon).", "HSE06 single point, 4 runs (166 atoms): 388 to 528 s each on 16 vCPUs (AMD EPYC)."]}